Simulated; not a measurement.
{"series": "Ions by the loss of OEt from In(OEt)X2, in the gas", "what_changes": "the ligand X", "about": "These values are gathered from the members' own records, and the series may have further members that aren't given here. A pair of members is compared in the methods that have both. The methods disagree on it if two put it in opposite orders, each by more than any stated margin, and it's otherwise too close to tell if one is within that margin. Signs are counted likewise. A percentage is null where the mean size is within the margin. Agreement between methods doesn't show that they're right.", "quantities": [{"quantity": "the threshold at 0 K of dissociative attachment, with the electron on what is lost, in eV", "methods_and_checks": ["A threshold is the least energy that an electron has to bring for the parts at rest, with no barrier or resonance calculated, and a negative one means that the step gives out energy. Single points in PySCF, in a triple-zeta basis with diffuse functions (quadruple zeta for CCSD(T)), on ωB97X-D3(BJ) structures, with a shared spin–orbit shift and, unless the value is vertical, zero-point energy. A member may never have been made. Each ion has the lowest form that any start reached. Other isomers weren't searched for, and may lie lower. Thresholds of attachment aren't checked against measurements."], "members": [{"member": "e⁻ + InH2(OEt) → InH2 + OEt⁻ (X = H)", "ωB97M-V": 1.74, "PBE0-D3(BJ)": 1.65, "r²SCAN-D4": 1.61, "B2GP-PLYP-D3(BJ)": 1.78, "CCSD(T)": 1.78}, {"member": "e⁻ + InCl2(OEt) → InCl2 + OEt⁻ (X = Cl)", "ωB97M-V": 1.32, "PBE0-D3(BJ)": 1.21, "r²SCAN-D4": 1.16, "B2GP-PLYP-D3(BJ)": 1.32, "CCSD(T)": 1.38}], "agreement": {"margin": 0.05, "all methods": {"on_each_member's_sign": {"agree": 2, "disagree": 0}, "on_each_pair's_order": {"agree": 1, "disagree": 0}}, "PBE0-D3(BJ) against ωB97M-V": {"on_each_member's_sign": {"agree": 2, "disagree": 0}, "on_each_pair's_order": {"agree": 1, "disagree": 0}, "mean_difference": -0.1, "mean_absolute_difference_as_percent_of_the_mean_size": 6.5, "mean_absolute_difference_in_changes_between_members_as_percent_of_their_mean_size": 4.8}, "r²SCAN-D4 against ωB97M-V": {"on_each_member's_sign": {"agree": 2, "disagree": 0}, "on_each_pair's_order": {"agree": 1, "disagree": 0}, "mean_difference": -0.145, "mean_absolute_difference_as_percent_of_the_mean_size": 9.5, "mean_absolute_difference_in_changes_between_members_as_percent_of_their_mean_size": 7.1}, "B2GP-PLYP-D3(BJ) against ωB97M-V": {"on_each_member's_sign": {"agree": 2, "disagree": 0}, "on_each_pair's_order": {"agree": 1, "disagree": 0}, "mean_difference": 0.02, "mean_absolute_difference_as_percent_of_the_mean_size": 1.3, "mean_absolute_difference_in_changes_between_members_as_percent_of_their_mean_size": 9.5}, "CCSD(T) against ωB97M-V": {"on_each_member's_sign": {"agree": 2, "disagree": 0}, "on_each_pair's_order": {"agree": 1, "disagree": 0}, "mean_difference": 0.05, "mean_absolute_difference_as_percent_of_the_mean_size": 3.3, "mean_absolute_difference_in_changes_between_members_as_percent_of_their_mean_size": 4.8}}}, {"quantity": "the threshold at 0 K of dissociative ionisation, in eV", "methods_and_checks": ["A threshold is the least energy that an electron has to bring for the parts at rest, with no barrier or resonance calculated, and a negative one means that the step gives out energy. Single points in PySCF, in a triple-zeta basis with diffuse functions (quadruple zeta for CCSD(T)), on ωB97X-D3(BJ) structures, with a shared spin–orbit shift and, unless the value is vertical, zero-point energy. A member may never have been made. Each ion has the lowest form that any start reached. Other isomers weren't searched for, and may lie lower. The check that follows covers only the members that are marked as within it. On 16 measured thresholds of dissociative ionisation (of halomethanes, three hydrides and three carbonyls), ωB97M-V is off by a mean of 0.25 eV (2.1%), which passes the limit of 3% that was set beforehand, as do its trends."], "members": [{"member": "e⁻ + InH2(OEt) → InH2⁺ + OEt + 2 e⁻ (X = H)", "note": "OEt keeps 1 imaginary mode, of up to 64i cm⁻¹, which pushing the atoms that way didn't remove.", "ωB97M-V": 9.94, "PBE0-D3(BJ)": 9.82, "r²SCAN-D4": 9.9, "B2GP-PLYP-D3(BJ)": 10.03, "CCSD(T)": 10.12}, {"member": "e⁻ + InCl2(OEt) → InCl2⁺ + OEt + 2 e⁻ (X = Cl)", "note": "OEt keeps 1 imaginary mode, of up to 64i cm⁻¹, which pushing the atoms that way didn't remove.", "ωB97M-V": 10.95, "PBE0-D3(BJ)": 10.81, "r²SCAN-D4": 10.89, "B2GP-PLYP-D3(BJ)": 11.05, "CCSD(T)": 11.15}], "agreement": {"margin": 0.05, "all methods": {"on_each_member's_sign": {"agree": 2, "disagree": 0}, "on_each_pair's_order": {"agree": 1, "disagree": 0}}, "PBE0-D3(BJ) against ωB97M-V": {"on_each_member's_sign": {"agree": 2, "disagree": 0}, "on_each_pair's_order": {"agree": 1, "disagree": 0}, "mean_difference": -0.13, "mean_absolute_difference_as_percent_of_the_mean_size": 1.2, "mean_absolute_difference_in_changes_between_members_as_percent_of_their_mean_size": 2.0}, "r²SCAN-D4 against ωB97M-V": {"on_each_member's_sign": {"agree": 2, "disagree": 0}, "on_each_pair's_order": {"agree": 1, "disagree": 0}, "mean_difference": -0.05, "mean_absolute_difference_as_percent_of_the_mean_size": 0.5, "mean_absolute_difference_in_changes_between_members_as_percent_of_their_mean_size": 2.0}, "B2GP-PLYP-D3(BJ) against ωB97M-V": {"on_each_member's_sign": {"agree": 2, "disagree": 0}, "on_each_pair's_order": {"agree": 1, "disagree": 0}, "mean_difference": 0.095, "mean_absolute_difference_as_percent_of_the_mean_size": 0.9, "mean_absolute_difference_in_changes_between_members_as_percent_of_their_mean_size": 1.0}, "CCSD(T) against ωB97M-V": {"on_each_member's_sign": {"agree": 2, "disagree": 0}, "on_each_pair's_order": {"agree": 1, "disagree": 0}, "mean_difference": 0.19, "mean_absolute_difference_as_percent_of_the_mean_size": 1.8, "mean_absolute_difference_in_changes_between_members_as_percent_of_their_mean_size": 2.0}}}, {"quantity": "the threshold at 0 K of dissociative attachment, with the electron on what remains, in eV", "methods_and_checks": ["A threshold is the least energy that an electron has to bring for the parts at rest, with no barrier or resonance calculated, and a negative one means that the step gives out energy. Single points in PySCF, in a triple-zeta basis with diffuse functions (quadruple zeta for CCSD(T)), on ωB97X-D3(BJ) structures, with a shared spin–orbit shift and, unless the value is vertical, zero-point energy. A member may never have been made. Each ion has the lowest form that any start reached. Other isomers weren't searched for, and may lie lower. Thresholds of attachment aren't checked against measurements."], "members": [{"member": "e⁻ + InH2(OEt) → InH2⁻ + OEt (X = H)", "note": "OEt keeps 1 imaginary mode, of up to 64i cm⁻¹, which pushing the atoms that way didn't remove.", "ωB97M-V": 1.92, "PBE0-D3(BJ)": 1.79, "r²SCAN-D4": 1.79, "B2GP-PLYP-D3(BJ)": 2.06, "CCSD(T)": 2.03}, {"member": "e⁻ + InCl2(OEt) → InCl2⁻ + OEt (X = Cl)", "note": "OEt keeps 1 imaginary mode, of up to 64i cm⁻¹, which pushing the atoms that way didn't remove.", "ωB97M-V": -0.45, "PBE0-D3(BJ)": -0.54, "r²SCAN-D4": -0.54, "B2GP-PLYP-D3(BJ)": -0.42, "CCSD(T)": -0.33}], "agreement": {"margin": 0.05, "all methods": {"on_each_member's_sign": {"agree": 2, "disagree": 0}, "on_each_pair's_order": {"agree": 1, "disagree": 0}}, "PBE0-D3(BJ) against ωB97M-V": {"on_each_member's_sign": {"agree": 2, "disagree": 0}, "on_each_pair's_order": {"agree": 1, "disagree": 0}, "mean_difference": -0.11, "mean_absolute_difference_as_percent_of_the_mean_size": 9.3, "mean_absolute_difference_in_changes_between_members_as_percent_of_their_mean_size": 1.7}, "r²SCAN-D4 against ωB97M-V": {"on_each_member's_sign": {"agree": 2, "disagree": 0}, "on_each_pair's_order": {"agree": 1, "disagree": 0}, "mean_difference": -0.11, "mean_absolute_difference_as_percent_of_the_mean_size": 9.3, "mean_absolute_difference_in_changes_between_members_as_percent_of_their_mean_size": 1.7}, "B2GP-PLYP-D3(BJ) against ωB97M-V": {"on_each_member's_sign": {"agree": 2, "disagree": 0}, "on_each_pair's_order": {"agree": 1, "disagree": 0}, "mean_difference": 0.085, "mean_absolute_difference_as_percent_of_the_mean_size": 7.2, "mean_absolute_difference_in_changes_between_members_as_percent_of_their_mean_size": 4.6}, "CCSD(T) against ωB97M-V": {"on_each_member's_sign": {"agree": 2, "disagree": 0}, "on_each_pair's_order": {"agree": 1, "disagree": 0}, "mean_difference": 0.115, "mean_absolute_difference_as_percent_of_the_mean_size": 9.7, "mean_absolute_difference_in_changes_between_members_as_percent_of_their_mean_size": 0.4}}}]}